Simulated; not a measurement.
{"formula": "K(UO2)2(C2O4)2(OH)·2H2O", "space_group": "P2_1/m", "property": "a calculation that gave no result", "of": {"calculation": "Bader's analysis"}, "method": {"name": "Bader's analysis, for the crystal as relaxed in r²SCAN+U (U = 1 eV on uranium)", "program": "dft"}, "notes": ["The remaining notes are on the crystal's structure and ground state.", "In our tests on UO₂, CeO₂ and CeF₃, the gap in r²SCAN+U was about 1 to 3 eV too narrow (against the measured gaps in Chen and Kaltsoyannis, J. Phys. Chem. C 126, 11426, 2022; Lukens et al., Chemical Science, 2023; and Itoh et al., Journal of Luminescence, 2009).", "With spin–orbit coupling a gap in r²SCAN+U is usually too narrow, so it needn't be nearer the real one than the gap without."], "caution": "The crystal's structure or ground state is in some doubt; see the notes after the results.", "structure": {"cell": {"a": 5.739, "b": 13.69, "c": 9.312, "beta": 98.7}, "sites": [["K", "2e", 0.1894, 0.25, 0.0772], ["U", "4f", 0.2939, 0.591, 0.2681], ["H", "2e", 0.4884, 0.25, 0.5825], ["H", "4f", 0.2211, 0.1938, 0.3944], ["H", "4f", 0.2192, 0.6952, 0.7005], ["C", "4f", 0.011, 0.5484, 0.541], ["C", "4f", 0.4546, 0.0506, 0.0168], ["O", "2e", 0.3247, 0.25, 0.4071], ["O", "2e", 0.6063, 0.25, 0.672], ["O", "2e", 0.7971, 0.25, 0.2364], ["O", "4f", 0.0299, 0.628, 0.1565], ["O", "4f", 0.0845, 0.0537, 0.3466], ["O", "4f", 0.1217, 0.6156, 0.4897], ["O", "4f", 0.3388, 0.0561, 0.1202], ["O", "4f", 0.4364, 0.056, 0.626], ["O", "4f", 0.4965, 0.6197, 0.0618]], "relaxed_in": "r²SCAN+U (U = 1 eV on uranium)", "starting_structure": "a calculated one from the Materials Project"}, "ground_state": {"method": "r²SCAN+U", "program": "dft", "energy_above_hull_meV_per_atom": 65, "magnetic_order": "none"}, "notes_on_the_results": {"notes": ["The DFT code has no result, since this run didn't finish.", "The remaining notes are on the crystal's structure and ground state.", "The ground state's band edges weren't searched for again with spin–orbit coupling, so its gap with that may be too wide."]}, "run_times": {"this_calculation": ["r²SCAN+U single point with Bader charges, stopped by an error, 3 runs (54 atoms, 60 k-points): 3.3 to 5.5 min each on 16 vCPUs (AMD EPYC), summing to 12 min."]}}